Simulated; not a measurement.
{"material": "amorphous Hf₂Pr₂O₇ on GaN", "family": "amorphous insulators on GaN and silicon carbide", "design": {"channel": "GaN", "host": "Pr", "guest": "Hf", "share": 0.5, "nitrogen": 0}, "what": "one periodic stack of amorphous Hf₂Pr₂O₇ and GaN(0001), with two interfaces", "formula": "Ga120Hf18Pr18H18N120O72", "method": "Quenched from the melt with the learned potential PET-MAD, and partly relaxed in r²SCAN (our DFT code) with the channel's inner planes held. The barriers use this stack's line-up, HSE06 edges for the channel, and dielectric-dependent PBE0 edges for the vibrating glass. The channel is two mirrored halves, whose backs are capped with hydrogen and face each other across a gap.", "check_against_measurements": {"summary": "Barriers for holes were compared with 18 photoemission values from three groups, mostly of simple oxides on GaN. A change of insulator within one group's values was 0.63 eV off, against 1.03 eV for predicting no change, but among the metal oxides alone it was hardly better than predicting no change. Barriers for electrons failed the same check (1.6 eV off, no better than no change), and oxynitrides, the interface's own dipole and the other properties are unchecked.", "properties": {"barrier for holes": {"bar": "missed, with an error in a change of 0.63 eV, where 0.5 was allowed and predicting no change gives 1.03", "least_change_taken_as_resolved": "0.65 eV"}}, "failed": {"barrier for electrons": "an error in a change of 1.63 eV, against a bar of 0.50 and 1.60 for predicting no change"}}, "known_limit": "Against 12 measured cases on GaN and SiC, ten of this method's conduction edges were within about 0.8 eV, as often high as low. MgO's was about 3 eV too low, and that of an oxide of Al and Ti 1.5 eV too high. So a change in the barrier for electrons between insulators was no better than predicting none. Where our DFT code holds a lanthanide's 4f shell in the core, it uses pslibrary's PAW files with an added f projector. That projector was set by agreement with VASP, so a repeat in VASP isn't wholly independent.", "caveats": ["The learned potential treated Pr as La. DFT has Pr with its 4f shell in the core, so the edges leave out any 4f levels.", "By our own rule, a cell is partly crystallised if its cations' strongest Bragg peak is over half a perfect crystal's. Glassy ones have 0.15 to 0.4 of it, and some lie between.", "The hybrid's gaps of these glasses can miss those of real films by about 2 eV either way. Silica's is 9.9 eV against a measured 8.9 (Afanas'ev and Stesmans, 2000), and MgO's barriers on GaN are 2.3 eV for holes and 0.1 for electrons, against a measured 1.2 and 2.8 (Supardan and colleagues, 2019)."], "against_photoemission": "This very pair wasn't compared. In the check's HfO₂ on GaN, the barrier for holes is 0.31 eV above the median of 2 series of measurements (whose values span 1.3 eV). This design may miss by another amount.", "quench_ps": 13.8, "partly_crystallised": false, "strongest_bragg_peak_of_the_cations": 0.389, "barriers_ev": {"electrons": 1.628, "holes": 0.689}, "r2scan_gap_at_one_k_point_ev": 2.281, "largest_force_left_ev_angstrom": 0.098, "structure_from_learned_potential": {"lattice_angstrom": [[9.567, 5.524, 0.0], [-9.567, 5.524, 0.0], [0.0, 0.0, 45.949]], "sites_fractional": [["Ga", 0.0025, 0.4993, 0.6113], ["Ga", 0.1691, 0.8331, 0.6091], ["Ga", 0.9974, 0.9959, 0.6086], ["Ga", 0.168, 0.3327, 0.6011], ["Ga", 0.3345, 0.6667, 0.6112], ["Ga", 0.3291, 0.1626, 0.6083], ["Ga", 0.5056, 0.5011, 0.613], ["Ga", 0.6717, 0.8378, 0.6148], ["Ga", 0.502, 0.0047, 0.6109], ["Ga", 0.6781, 0.3353, 0.6101], ["Ga", 0.8366, 0.6661, 0.6132], ["Ga", 0.834, 0.166, 0.6118], ["N", 0.1677, 0.6649, 0.5965], ["N", 0.3331, 0.999, 0.5954], ["N", 0.1634, 0.164, 0.5946], ["N", 0.3379, 0.4996, 0.5967], ["N", 0.5038, 0.8345, 0.5984], ["N", 0.5038, 0.332, 0.5983], ["N", 0.6703, 0.6697, 0.599], ["N", 0.8328, 0.001, 0.5969], ["N", 0.6719, 0.1672, 0.5962], ["N", 0.8391, 0.5035, 0.5964], ["N", 0.0002, 0.8308, 0.5963], ["N", 0.9999, 0.3326, 0.5966], ["Ga", 0.1668, 0.6663, 0.5542], ["Ga", 0.3336, 0.9992, 0.5535], ["Ga", 0.1661, 0.1642, 0.5521], ["Ga", 0.3369, 0.5028, 0.5533], ["Ga", 0.5017, 0.8341, 0.5553], ["Ga", 0.5013, 0.3339, 0.5548], ["Ga", 0.6681, 0.6682, 0.5556], ["Ga", 0.8319, 0.9996, 0.5545], ["Ga", 0.667, 0.1665, 0.5541], ["Ga", 0.8341, 0.5013, 0.5543], ["Ga", 0.9994, 0.8318, 0.554], ["Ga", 0.997, 0.3331, 0.5532], ["N", 0.0, 0.5, 0.5402], ["N", 0.1667, 0.8333, 0.5402], ["N", 0.0, 0.0, 0.5402], ["N", 0.1667, 0.3333, 0.5402], ["N", 0.3333, 0.6667, 0.5402], ["N", 0.3333, 0.1667, 0.5402], ["N", 0.5, 0.5, 0.5402], ["N", 0.6667, 0.8333, 0.5402], ["N", 0.5, 0.0, 0.5402], ["N", 0.6667, 0.3333, 0.5402], ["N", 0.8333, 0.6667, 0.5402], ["N", 0.8333, 0.1667, 0.5402], ["Ga", 0.0, 0.5, 0.4976], ["Ga", 0.1667, 0.8333, 0.4976], ["Ga", 0.0, 0.0, 0.4976], ["Ga", 0.1667, 0.3333, 0.4976], ["Ga", 0.3333, 0.6667, 0.4976], ["Ga", 0.3333, 0.1667, 0.4976], ["Ga", 0.5, 0.5, 0.4976], ["Ga", 0.6667, 0.8333, 0.4976], ["Ga", 0.5, 0.0, 0.4976], ["Ga", 0.6667, 0.3333, 0.4976], ["Ga", 0.8333, 0.6667, 0.4976], ["Ga", 0.8333, 0.1667, 0.4976], ["N", 0.1667, 0.6667, 0.4836], ["N", 0.3333, 1.0, 0.4836], ["N", 0.1667, 0.1667, 0.4836], ["N", 0.3333, 0.5, 0.4836], ["N", 0.5, 0.8333, 0.4836], ["N", 0.5, 0.3333, 0.4836], ["N", 0.6667, 0.6667, 0.4836], ["N", 0.8333, 1.0, 0.4836], ["N", 0.6667, 0.1667, 0.4836], ["N", 0.8333, 0.5, 0.4836], ["N", 0.0, 0.8333, 0.4836], ["N", 1.0, 0.3333, 0.4836], ["Ga", 0.1667, 0.6667, 0.4411], ["Ga", 0.3333, 1.0, 0.4411], ["Ga", 0.1667, 0.1667, 0.4411], ["Ga", 0.3333, 0.5, 0.4411], ["Ga", 0.5, 0.8333, 0.4411], ["Ga", 0.5, 0.3333, 0.4411], ["Ga", 0.6667, 0.6667, 0.4411], ["Ga", 0.8333, 1.0, 0.4411], ["Ga", 0.6667, 0.1667, 0.4411], ["Ga", 0.8333, 0.5, 0.4411], ["Ga", 0.0, 0.8333, 0.4411], ["Ga", 1.0, 0.3333, 0.4411], ["N", 0.0, 0.5, 0.4271], ["N", 0.1667, 0.8333, 0.4271], ["N", 0.0, 0.0, 0.4271], ["N", 0.1667, 0.3333, 0.4271], ["N", 0.3333, 0.6667, 0.4271], ["N", 0.3333, 0.1667, 0.4271], ["N", 0.5, 0.5, 0.4271], ["N", 0.6667, 0.8333, 0.4271], ["N", 0.5, 0.0, 0.4271], ["N", 0.6667, 0.3333, 0.4271], ["N", 0.8333, 0.6667, 0.4271], ["N", 0.8333, 0.1667, 0.4271], ["Ga", 0.0, 0.5, 0.3845], ["Ga", 0.1667, 0.8333, 0.3845], ["Ga", 0.0, 0.0, 0.3845], ["Ga", 0.1667, 0.3333, 0.3845], ["Ga", 0.3333, 0.6667, 0.3845], ["Ga", 0.3333, 0.1667, 0.3845], ["Ga", 0.5, 0.5, 0.3845], ["Ga", 0.6667, 0.8333, 0.3845], ["Ga", 0.5, 0.0, 0.3845], ["Ga", 0.6667, 0.3333, 0.3845], ["Ga", 0.8333, 0.6667, 0.3845], ["Ga", 0.8333, 0.1667, 0.3845], ["N", 0.1667, 0.6667, 0.3706], ["N", 0.3333, 1.0, 0.3706], ["N", 0.1667, 0.1667, 0.3706], ["N", 0.3333, 0.5, 0.3706], ["N", 0.5, 0.8333, 0.3706], ["N", 0.5, 0.3333, 0.3706], ["N", 0.6667, 0.6667, 0.3706], ["N", 0.8333, 1.0, 0.3706], ["N", 0.6667, 0.1667, 0.3706], ["N", 0.8333, 0.5, 0.3706], ["N", 0.0, 0.8333, 0.3706], ["N", 1.0, 0.3333, 0.3706], ["H", 0.3333, 1.0, 0.3484], ["H", 0.1667, 0.1667, 0.3484], ["H", 0.3333, 0.5, 0.3484], ["H", 0.5, 0.8333, 0.3484], ["H", 0.6667, 0.6667, 0.3484], ["H", 0.6667, 0.1667, 0.3484], ["H", 0.8333, 0.5, 0.3484], ["H", 0.0, 0.8333, 0.3484], ["H", 1.0, 0.3333, 0.3484], ["Ga", 0.9965, 0.4946, 0.9968], ["Ga", 0.1593, 0.8322, 0.001], ["Ga", 0.9995, 0.0083, 0.0021], ["Ga", 0.1754, 0.3362, 0.0001], ["Ga", 0.3275, 0.6644, 0.9995], ["Ga", 0.3312, 0.1659, 0.0026], ["Ga", 0.4987, 0.4985, 0.9993], ["Ga", 0.6593, 0.8299, 0.9988], ["Ga", 0.4933, 0.9976, 0.0], ["Ga", 0.6645, 0.3331, 0.993], ["Ga", 0.8332, 0.6695, 0.9991], ["Ga", 0.8292, 0.1649, 0.0084], ["N", 0.1586, 0.663, 0.013], ["N", 0.3289, 0.997, 0.0147], ["N", 0.1667, 0.1692, 0.0157], ["N", 0.3353, 0.5034, 0.0144], ["N", 0.4953, 0.8329, 0.0139], ["N", 0.5029, 0.3325, 0.0131], ["N", 0.6651, 0.6667, 0.0131], ["N", 0.8258, 0.9958, 0.0147], ["N", 0.6621, 0.1674, 0.0124], ["N", 0.8305, 0.4979, 0.011], ["N", 0.9956, 0.8372, 0.0146], ["N", 0.0014, 0.3308, 0.0132], ["Ga", 0.1657, 0.6659, 0.0559], ["Ga", 0.3325, 0.9992, 0.057], ["Ga", 0.167, 0.1673, 0.0575], ["Ga", 0.3346, 0.5011, 0.0565], ["Ga", 0.4994, 0.833, 0.0562], ["Ga", 0.5018, 0.3342, 0.0558], ["Ga", 0.6665, 0.6664, 0.0559], ["Ga", 0.832, 0.9972, 0.0577], ["Ga", 0.6634, 0.1675, 0.0566], ["Ga", 0.8326, 0.4991, 0.0547], ["Ga", 0.9992, 0.8331, 0.0568], ["Ga", 0.0028, 0.3357, 0.0569], ["N", 0.0, 0.5, 0.0705], ["N", 0.1667, 0.8333, 0.0705], ["N", 0.0, 0.0, 0.0705], ["N", 0.1667, 0.3333, 0.0705], ["N", 0.3333, 0.6667, 0.0705], ["N", 0.3333, 0.1667, 0.0705], ["N", 0.5, 0.5, 0.0705], ["N", 0.6667, 0.8333, 0.0705], ["N", 0.5, 0.0, 0.0705], ["N", 0.6667, 0.3333, 0.0705], ["N", 0.8333, 0.6667, 0.0705], ["N", 0.8333, 0.1667, 0.0705], ["Ga", 0.0, 0.5, 0.113], ["Ga", 0.1667, 0.8333, 0.113], ["Ga", 0.0, 0.0, 0.113], ["Ga", 0.1667, 0.3333, 0.113], ["Ga", 0.3333, 0.6667, 0.113], ["Ga", 0.3333, 0.1667, 0.113], ["Ga", 0.5, 0.5, 0.113], ["Ga", 0.6667, 0.8333, 0.113], ["Ga", 0.5, 0.0, 0.113], ["Ga", 0.6667, 0.3333, 0.113], ["Ga", 0.8333, 0.6667, 0.113], ["Ga", 0.8333, 0.1667, 0.113], ["N", 0.1667, 0.6667, 0.127], ["N", 0.3333, 1.0, 0.127], ["N", 0.1667, 0.1667, 0.127], ["N", 0.3333, 0.5, 0.127], ["N", 0.5, 0.8333, 0.127], ["N", 0.5, 0.3333, 0.127], ["N", 0.6667, 0.6667, 0.127], ["N", 0.8333, 1.0, 0.127], ["N", 0.6667, 0.1667, 0.127], ["N", 0.8333, 0.5, 0.127], ["N", 0.0, 0.8333, 0.127], ["N", 1.0, 0.3333, 0.127], ["Ga", 0.1667, 0.6667, 0.1696], ["Ga", 0.3333, 1.0, 0.1696], ["Ga", 0.1667, 0.1667, 0.1696], ["Ga", 0.3333, 0.5, 0.1696], ["Ga", 0.5, 0.8333, 0.1696], ["Ga", 0.5, 0.3333, 0.1696], ["Ga", 0.6667, 0.6667, 0.1696], ["Ga", 0.8333, 1.0, 0.1696], ["Ga", 0.6667, 0.1667, 0.1696], ["Ga", 0.8333, 0.5, 0.1696], ["Ga", 0.0, 0.8333, 0.1696], ["Ga", 1.0, 0.3333, 0.1696], ["N", 0.0, 0.5, 0.1835], ["N", 0.1667, 0.8333, 0.1835], ["N", 0.0, 0.0, 0.1835], ["N", 0.1667, 0.3333, 0.1835], ["N", 0.3333, 0.6667, 0.1835], ["N", 0.3333, 0.1667, 0.1835], ["N", 0.5, 0.5, 0.1835], ["N", 0.6667, 0.8333, 0.1835], ["N", 0.5, 0.0, 0.1835], ["N", 0.6667, 0.3333, 0.1835], ["N", 0.8333, 0.6667, 0.1835], ["N", 0.8333, 0.1667, 0.1835], ["Ga", 0.0, 0.5, 0.2261], ["Ga", 0.1667, 0.8333, 0.2261], ["Ga", 0.0, 0.0, 0.2261], ["Ga", 0.1667, 0.3333, 0.2261], ["Ga", 0.3333, 0.6667, 0.2261], ["Ga", 0.3333, 0.1667, 0.2261], ["Ga", 0.5, 0.5, 0.2261], ["Ga", 0.6667, 0.8333, 0.2261], ["Ga", 0.5, 0.0, 0.2261], ["Ga", 0.6667, 0.3333, 0.2261], ["Ga", 0.8333, 0.6667, 0.2261], ["Ga", 0.8333, 0.1667, 0.2261], ["N", 0.1667, 0.6667, 0.24], ["N", 0.3333, 1.0, 0.24], ["N", 0.1667, 0.1667, 0.24], ["N", 0.3333, 0.5, 0.24], ["N", 0.5, 0.8333, 0.24], ["N", 0.5, 0.3333, 0.24], ["N", 0.6667, 0.6667, 0.24], ["N", 0.8333, 1.0, 0.24], ["N", 0.6667, 0.1667, 0.24], ["N", 0.8333, 0.5, 0.24], ["N", 0.0, 0.8333, 0.24], ["N", 1.0, 0.3333, 0.24], ["H", 0.3333, 1.0, 0.2622], ["H", 0.1667, 0.1667, 0.2622], ["H", 0.3333, 0.5, 0.2622], ["H", 0.5, 0.8333, 0.2622], ["H", 0.6667, 0.6667, 0.2622], ["H", 0.6667, 0.1667, 0.2622], ["H", 0.8333, 0.5, 0.2622], ["H", 0.0, 0.8333, 0.2622], ["H", 1.0, 0.3333, 0.2622], ["O", 0.1317, 0.9469, 0.9101], ["O", 0.5857, 0.3311, 0.7631], ["Pr", 0.498, 0.2553, 0.6724], ["O", 0.5496, 0.9916, 0.9006], ["Pr", 0.2894, 0.4599, 0.6807], ["O", 0.5939, 0.7998, 0.7801], ["O", 0.3168, 0.1541, 0.9625], ["O", 0.5016, 0.4947, 0.6528], ["O", 0.0768, 0.7668, 0.8175], ["O", 0.0846, 0.5614, 0.7633], ["O", 0.7349, 0.2976, 0.8576], ["Pr", 0.409, 0.8486, 0.681], ["O", 0.0565, 0.2409, 0.7729], ["O", 0.8636, 0.61, 0.8985], ["Pr", 0.8657, 0.6862, 0.8513], ["Pr", 0.7175, 0.9227, 0.8771], ["O", 0.704, 0.8656, 0.6552], ["Pr", 0.6628, 0.6255, 0.9228], ["O", 0.201, 0.8925, 0.7546], ["Hf", 0.0155, 0.3603, 0.747], ["O", 0.0803, 0.0997, 0.6975], ["O", 0.5307, 0.0644, 0.7919], ["Hf", 0.8275, 0.3165, 0.6822], ["O", 0.8682, 0.936, 0.7776], ["O", 0.7123, 0.3394, 0.6497], ["O", 0.0019, 0.4864, 0.6517], ["Hf", 0.0151, 0.6535, 0.6739], ["O", 0.2423, 0.5076, 0.8239], ["O", 0.1843, 0.702, 0.7048], ["Hf", 0.9763, 0.8891, 0.9393], ["O", 0.2035, 0.4455, 0.7264], ["Hf", 0.2186, 0.3292, 0.8077], ["Pr", 0.2103, 0.1242, 0.8712], ["Hf", 0.7436, 0.7131, 0.7748], ["O", 0.5009, 0.9089, 0.7321], ["O", 0.2034, 0.6896, 0.8617], ["Hf", 0.9356, 0.0482, 0.8158], ["O", 0.9126, 0.2225, 0.7102], ["Pr", 0.0074, 0.2665, 0.9325], ["O", 0.9923, 0.9865, 0.6486], ["Pr", 0.0562, 0.6247, 0.9215], ["O", 0.606, 0.6059, 0.7439], ["Pr", 0.0746, 0.0262, 0.7461], ["O", 0.4934, 0.8226, 0.8487], ["O", 0.6663, 0.3141, 0.9533], ["Hf", 0.1557, 0.9897, 0.6749], ["O", 0.3294, 0.7788, 0.7977], ["O", 0.4459, 0.3877, 0.7063], ["O", 0.206, 0.3417, 0.9605], ["Pr", 0.2611, 0.971, 0.8045], ["Hf", 0.3491, 0.3178, 0.935], ["Hf", 0.3725, 0.8684, 0.8745], ["O", 0.3204, 0.672, 0.9599], ["O", 0.7924, 0.918, 0.7116], ["Hf", 0.1498, 0.6288, 0.8207], ["O", 0.0273, 0.8154, 0.701], ["O", 0.6609, 0.6787, 0.8639], ["O", 0.496, 0.7211, 0.9037], ["Pr", 0.4607, 0.0965, 0.7417], ["O", 0.2937, 0.8226, 0.9155], ["O", 0.47, 0.4366, 0.9017], ["Hf", 0.887, 0.0396, 0.6773], ["O", 0.8353, 0.867, 0.9113], ["O", 0.1412, 0.1004, 0.8073], ["O", 0.851, 0.7029, 0.9591], ["Pr", 0.4229, 0.5525, 0.8638], ["O", 0.1815, 0.2508, 0.9066], ["Hf", 0.0647, 0.708, 0.7388], ["O", 0.739, 0.5883, 0.8054], ["O", 0.306, 0.1824, 0.7541], ["O", 0.2857, 0.1509, 0.6473], ["Pr", 0.6621, 0.6708, 0.69], ["Hf", 0.3075, 0.9973, 0.9369], ["O", 0.4552, 0.6637, 0.7015], ["O", 0.4672, 0.988, 0.9594], ["O", 0.3286, 0.0402, 0.6977], ["Hf", 0.4557, 0.3904, 0.7495], ["O", 0.3962, 0.1655, 0.9095], ["Hf", 0.5404, 0.9007, 0.8084], ["O", 0.8523, 0.6572, 0.6534], ["O", 0.0279, 0.2381, 0.8361], ["O", 0.3606, 0.4541, 0.7776], ["O", 0.9121, 0.5008, 0.7057], ["O", 0.9056, 0.733, 0.7527], ["Pr", 0.7253, 0.3386, 0.8016], ["O", 0.6363, 0.8272, 0.9591], ["O", 0.1626, 0.8294, 0.6499], ["O", 0.8444, 0.1648, 0.8917], ["Pr", 0.7312, 0.0287, 0.7466], ["O", 0.6478, 0.2087, 0.7034], ["O", 0.9965, 0.4586, 0.9576], ["Pr", 0.6412, 0.2358, 0.9065], ["O", 0.99, 0.0433, 0.9625], ["O", 0.9292, 0.9332, 0.8483], ["Hf", 0.4743, 0.8188, 0.9379], ["O", 0.3221, 0.649, 0.6503], ["O", 0.7424, 0.024, 0.8236], ["Hf", 0.9264, 0.3206, 0.8608], ["O", 0.8579, 0.1789, 0.6528], ["O", 0.0336, 0.4347, 0.8945], ["O", 0.3403, 0.0039, 0.8535], ["O", 0.498, 0.4799, 0.9595], ["O", 0.1389, 0.851, 0.961], ["O", 0.9573, 0.4617, 0.8259], ["Pr", 0.373, 0.6604, 0.7507], ["O", 0.8178, 0.2625, 0.7651], ["O", 0.3345, 0.3237, 0.8402], ["O", 0.4945, 0.0312, 0.6493]]}, "structure_after_r2scan": {"lattice_angstrom": [[9.567, 5.524, 0.0], [-9.567, 5.524, 0.0], [0.0, 0.0, 45.949]], "sites_fractional": [["Ga", 0.0035, 0.5004, 0.6116], ["Ga", 0.1702, 0.8336, 0.6099], ["Ga", 0.9981, 0.9962, 0.6093], ["Ga", 0.1684, 0.3329, 0.6016], ["Ga", 0.3359, 0.6685, 0.6119], ["Ga", 0.3296, 0.1627, 0.6087], ["Ga", 0.507, 0.5016, 0.6135], ["Ga", 0.6733, 0.8386, 0.6154], ["Ga", 0.503, 0.0056, 0.6117], ["Ga", 0.6787, 0.3357, 0.6105], ["Ga", 0.8377, 0.6661, 0.6141], ["Ga", 0.8347, 0.1663, 0.6121], ["N", 0.1689, 0.6658, 0.5968], ["N", 0.3338, 0.9992, 0.5957], ["N", 0.164, 0.1641, 0.5948], ["N", 0.3387, 0.5003, 0.5971], ["N", 0.5054, 0.8358, 0.5986], ["N", 0.5043, 0.3322, 0.5983], ["N", 0.6719, 0.6703, 0.5992], ["N", 0.8341, 0.0016, 0.5971], ["N", 0.6729, 0.1678, 0.5964], ["N", 0.8398, 0.504, 0.5967], ["N", 0.0012, 0.8312, 0.5968], ["N", 0.0004, 0.3332, 0.5967], ["Ga", 0.1669, 0.6666, 0.5545], ["Ga", 0.3336, 0.9991, 0.5539], ["Ga", 0.166, 0.1642, 0.5525], ["Ga", 0.337, 0.503, 0.5537], ["Ga", 0.502, 0.8345, 0.5556], ["Ga", 0.5015, 0.334, 0.555], ["Ga", 0.6686, 0.6685, 0.5559], ["Ga", 0.8321, 0.9997, 0.5548], ["Ga", 0.6671, 0.1665, 0.5544], ["Ga", 0.8342, 0.5016, 0.5546], ["Ga", 0.9995, 0.8317, 0.5545], ["Ga", 0.9971, 0.3332, 0.5535], ["N", 0.0, 0.5, 0.5402], ["N", 0.1667, 0.8333, 0.5402], ["N", 0.0, 0.0, 0.5402], ["N", 0.1667, 0.3333, 0.5402], ["N", 0.3333, 0.6667, 0.5402], ["N", 0.3333, 0.1667, 0.5402], ["N", 0.5, 0.5, 0.5402], ["N", 0.6667, 0.8333, 0.5402], ["N", 0.5, 0.0, 0.5402], ["N", 0.6667, 0.3333, 0.5402], ["N", 0.8333, 0.6667, 0.5402], ["N", 0.8333, 0.1667, 0.5402], ["Ga", 0.0, 0.5, 0.4976], ["Ga", 0.1667, 0.8333, 0.4976], ["Ga", 0.0, 0.0, 0.4976], ["Ga", 0.1667, 0.3333, 0.4976], ["Ga", 0.3333, 0.6667, 0.4976], ["Ga", 0.3333, 0.1667, 0.4976], ["Ga", 0.5, 0.5, 0.4976], ["Ga", 0.6667, 0.8333, 0.4976], ["Ga", 0.5, 0.0, 0.4976], ["Ga", 0.6667, 0.3333, 0.4976], ["Ga", 0.8333, 0.6667, 0.4976], ["Ga", 0.8333, 0.1667, 0.4976], ["N", 0.1667, 0.6667, 0.4836], ["N", 0.3333, 1.0, 0.4836], ["N", 0.1667, 0.1667, 0.4836], ["N", 0.3333, 0.5, 0.4836], ["N", 0.5, 0.8333, 0.4836], ["N", 0.5, 0.3333, 0.4836], ["N", 0.6667, 0.6667, 0.4836], ["N", 0.8333, 1.0, 0.4836], ["N", 0.6667, 0.1667, 0.4836], ["N", 0.8333, 0.5, 0.4836], ["N", 0.0, 0.8333, 0.4836], ["N", 1.0, 0.3333, 0.4836], ["Ga", 0.1667, 0.6667, 0.4411], ["Ga", 0.3333, 1.0, 0.4411], ["Ga", 0.1667, 0.1667, 0.4411], ["Ga", 0.3333, 0.5, 0.4411], ["Ga", 0.5, 0.8333, 0.4411], ["Ga", 0.5, 0.3333, 0.4411], ["Ga", 0.6667, 0.6667, 0.4411], ["Ga", 0.8333, 1.0, 0.4411], ["Ga", 0.6667, 0.1667, 0.4411], ["Ga", 0.8333, 0.5, 0.4411], ["Ga", 0.0, 0.8333, 0.4411], ["Ga", 1.0, 0.3333, 0.4411], ["N", 0.0, 0.5, 0.4271], ["N", 0.1667, 0.8333, 0.4271], ["N", 0.0, 0.0, 0.4271], ["N", 0.1667, 0.3333, 0.4271], ["N", 0.3333, 0.6667, 0.4271], ["N", 0.3333, 0.1667, 0.4271], ["N", 0.5, 0.5, 0.4271], ["N", 0.6667, 0.8333, 0.4271], ["N", 0.5, 0.0, 0.4271], ["N", 0.6667, 0.3333, 0.4271], ["N", 0.8333, 0.6667, 0.4271], ["N", 0.8333, 0.1667, 0.4271], ["Ga", 0.0, 0.5, 0.3845], ["Ga", 0.1667, 0.8333, 0.3845], ["Ga", 0.0, 0.0, 0.3845], ["Ga", 0.1667, 0.3333, 0.3845], ["Ga", 0.3333, 0.6667, 0.3845], ["Ga", 0.3333, 0.1667, 0.3845], ["Ga", 0.5, 0.5, 0.3845], ["Ga", 0.6667, 0.8333, 0.3845], ["Ga", 0.5, 0.0, 0.3845], ["Ga", 0.6667, 0.3333, 0.3845], ["Ga", 0.8333, 0.6667, 0.3845], ["Ga", 0.8333, 0.1667, 0.3845], ["N", 0.1667, 0.6667, 0.3706], ["N", 0.3333, 1.0, 0.3706], ["N", 0.1667, 0.1667, 0.3706], ["N", 0.3333, 0.5, 0.3706], ["N", 0.5, 0.8333, 0.3706], ["N", 0.5, 0.3333, 0.3706], ["N", 0.6667, 0.6667, 0.3706], ["N", 0.8333, 1.0, 0.3706], ["N", 0.6667, 0.1667, 0.3706], ["N", 0.8333, 0.5, 0.3706], ["N", 0.0, 0.8333, 0.3706], ["N", 1.0, 0.3333, 0.3706], ["H", 0.3333, 1.0, 0.3484], ["H", 0.1667, 0.1667, 0.3484], ["H", 0.3333, 0.5, 0.3484], ["H", 0.5, 0.8333, 0.3484], ["H", 0.6667, 0.6667, 0.3484], ["H", 0.6667, 0.1667, 0.3484], ["H", 0.8333, 0.5, 0.3484], ["H", 0.0, 0.8333, 0.3484], ["H", 1.0, 0.3333, 0.3484], ["Ga", 0.9969, 0.495, 0.9964], ["Ga", 0.1588, 0.8324, 0.0005], ["Ga", 0.9992, 0.0089, 0.0016], ["Ga", 0.1755, 0.3364, 0.9996], ["Ga", 0.3276, 0.6647, 0.9993], ["Ga", 0.3311, 0.1661, 0.0021], ["Ga", 0.4991, 0.4984, 0.9986], ["Ga", 0.6585, 0.8301, 0.999], ["Ga", 0.4926, 0.9973, 0.9996], ["Ga", 0.665, 0.3323, 0.9928], ["Ga", 0.8321, 0.6699, 0.9987], ["Ga", 0.8293, 0.1649, 0.0078], ["N", 0.1589, 0.6638, 0.013], ["N", 0.3284, 0.9973, 0.0146], ["N", 0.1668, 0.1694, 0.0155], ["N", 0.3358, 0.5036, 0.0141], ["N", 0.4948, 0.8332, 0.0141], ["N", 0.5027, 0.3324, 0.0129], ["N", 0.6643, 0.6665, 0.0131], ["N", 0.8259, 0.996, 0.0148], ["N", 0.6618, 0.1666, 0.0126], ["N", 0.8308, 0.4986, 0.0109], ["N", 0.9954, 0.8378, 0.0144], ["N", 0.0017, 0.3313, 0.0132], ["Ga", 0.1656, 0.6661, 0.0556], ["Ga", 0.3324, 0.9992, 0.0566], ["Ga", 0.1671, 0.1674, 0.0571], ["Ga", 0.3347, 0.5011, 0.0562], ["Ga", 0.4991, 0.8331, 0.0561], ["Ga", 0.5017, 0.3341, 0.0554], ["Ga", 0.6663, 0.6662, 0.0556], ["Ga", 0.8319, 0.9973, 0.0574], ["Ga", 0.6632, 0.1673, 0.0563], ["Ga", 0.8325, 0.4994, 0.0544], ["Ga", 0.9991, 0.8332, 0.0564], ["Ga", 0.0028, 0.3357, 0.0566], ["N", 0.0, 0.5, 0.0705], ["N", 0.1667, 0.8333, 0.0705], ["N", 0.0, 0.0, 0.0705], ["N", 0.1667, 0.3333, 0.0705], ["N", 0.3333, 0.6667, 0.0705], ["N", 0.3333, 0.1667, 0.0705], ["N", 0.5, 0.5, 0.0705], ["N", 0.6667, 0.8333, 0.0705], ["N", 0.5, 0.0, 0.0705], ["N", 0.6667, 0.3333, 0.0705], ["N", 0.8333, 0.6667, 0.0705], ["N", 0.8333, 0.1667, 0.0705], ["Ga", 0.0, 0.5, 0.113], ["Ga", 0.1667, 0.8333, 0.113], ["Ga", 0.0, 0.0, 0.113], ["Ga", 0.1667, 0.3333, 0.113], ["Ga", 0.3333, 0.6667, 0.113], ["Ga", 0.3333, 0.1667, 0.113], ["Ga", 0.5, 0.5, 0.113], ["Ga", 0.6667, 0.8333, 0.113], ["Ga", 0.5, 0.0, 0.113], ["Ga", 0.6667, 0.3333, 0.113], ["Ga", 0.8333, 0.6667, 0.113], ["Ga", 0.8333, 0.1667, 0.113], ["N", 0.1667, 0.6667, 0.127], ["N", 0.3333, 1.0, 0.127], ["N", 0.1667, 0.1667, 0.127], ["N", 0.3333, 0.5, 0.127], ["N", 0.5, 0.8333, 0.127], ["N", 0.5, 0.3333, 0.127], ["N", 0.6667, 0.6667, 0.127], ["N", 0.8333, 1.0, 0.127], ["N", 0.6667, 0.1667, 0.127], ["N", 0.8333, 0.5, 0.127], ["N", 0.0, 0.8333, 0.127], ["N", 1.0, 0.3333, 0.127], ["Ga", 0.1667, 0.6667, 0.1696], ["Ga", 0.3333, 1.0, 0.1696], ["Ga", 0.1667, 0.1667, 0.1696], ["Ga", 0.3333, 0.5, 0.1696], ["Ga", 0.5, 0.8333, 0.1696], ["Ga", 0.5, 0.3333, 0.1696], ["Ga", 0.6667, 0.6667, 0.1696], ["Ga", 0.8333, 1.0, 0.1696], ["Ga", 0.6667, 0.1667, 0.1696], ["Ga", 0.8333, 0.5, 0.1696], ["Ga", 0.0, 0.8333, 0.1696], ["Ga", 1.0, 0.3333, 0.1696], ["N", 0.0, 0.5, 0.1835], ["N", 0.1667, 0.8333, 0.1835], ["N", 0.0, 0.0, 0.1835], ["N", 0.1667, 0.3333, 0.1835], ["N", 0.3333, 0.6667, 0.1835], ["N", 0.3333, 0.1667, 0.1835], ["N", 0.5, 0.5, 0.1835], ["N", 0.6667, 0.8333, 0.1835], ["N", 0.5, 0.0, 0.1835], ["N", 0.6667, 0.3333, 0.1835], ["N", 0.8333, 0.6667, 0.1835], ["N", 0.8333, 0.1667, 0.1835], ["Ga", 0.0, 0.5, 0.2261], ["Ga", 0.1667, 0.8333, 0.2261], ["Ga", 0.0, 0.0, 0.2261], ["Ga", 0.1667, 0.3333, 0.2261], ["Ga", 0.3333, 0.6667, 0.2261], ["Ga", 0.3333, 0.1667, 0.2261], ["Ga", 0.5, 0.5, 0.2261], ["Ga", 0.6667, 0.8333, 0.2261], ["Ga", 0.5, 0.0, 0.2261], ["Ga", 0.6667, 0.3333, 0.2261], ["Ga", 0.8333, 0.6667, 0.2261], ["Ga", 0.8333, 0.1667, 0.2261], ["N", 0.1667, 0.6667, 0.24], ["N", 0.3333, 1.0, 0.24], ["N", 0.1667, 0.1667, 0.24], ["N", 0.3333, 0.5, 0.24], ["N", 0.5, 0.8333, 0.24], ["N", 0.5, 0.3333, 0.24], ["N", 0.6667, 0.6667, 0.24], ["N", 0.8333, 1.0, 0.24], ["N", 0.6667, 0.1667, 0.24], ["N", 0.8333, 0.5, 0.24], ["N", 0.0, 0.8333, 0.24], ["N", 1.0, 0.3333, 0.24], ["H", 0.3333, 1.0, 0.2622], ["H", 0.1667, 0.1667, 0.2622], ["H", 0.3333, 0.5, 0.2622], ["H", 0.5, 0.8333, 0.2622], ["H", 0.6667, 0.6667, 0.2622], ["H", 0.6667, 0.1667, 0.2622], ["H", 0.8333, 0.5, 0.2622], ["H", 0.0, 0.8333, 0.2622], ["H", 1.0, 0.3333, 0.2622], ["O", 0.1288, 0.9474, 0.91], ["O", 0.5909, 0.3375, 0.7638], ["Pr", 0.4971, 0.2581, 0.6725], ["O", 0.5451, 0.9873, 0.9004], ["Pr", 0.3017, 0.4701, 0.6814], ["O", 0.5977, 0.8042, 0.78], ["O", 0.3159, 0.1529, 0.9622], ["O", 0.5059, 0.4945, 0.6532], ["O", 0.0794, 0.7702, 0.8175], ["O", 0.0913, 0.5668, 0.7642], ["O", 0.7333, 0.2974, 0.8572], ["Pr", 0.4088, 0.8524, 0.6826], ["O", 0.0648, 0.2479, 0.772], ["O", 0.8648, 0.6162, 0.8988], ["Pr", 0.8708, 0.694, 0.8511], ["Pr", 0.7127, 0.9219, 0.8766], ["O", 0.708, 0.8664, 0.6555], ["Pr", 0.6631, 0.6291, 0.9215], ["O", 0.21, 0.9018, 0.7549], ["Hf", 0.0171, 0.3634, 0.7465], ["O", 0.0825, 0.1005, 0.6986], ["O", 0.5309, 0.0682, 0.7934], ["Hf", 0.8245, 0.3151, 0.6825], ["O", 0.8723, 0.9444, 0.7779], ["O", 0.7114, 0.3412, 0.65], ["O", 0.0035, 0.4883, 0.6519], ["Hf", 0.0178, 0.6535, 0.6749], ["O", 0.2428, 0.5096, 0.824], ["O", 0.1882, 0.7066, 0.7057], ["Hf", 0.9719, 0.8901, 0.9387], ["O", 0.2041, 0.4495, 0.7263], ["Hf", 0.2235, 0.3348, 0.8072], ["Pr", 0.2061, 0.1233, 0.8702], ["Hf", 0.7494, 0.7196, 0.7748], ["O", 0.504, 0.9149, 0.7326], ["O", 0.1987, 0.689, 0.8613], ["Hf", 0.9385, 0.0503, 0.8169], ["O", 0.9079, 0.2176, 0.7102], ["Pr", 0.0105, 0.2701, 0.9315], ["O", 0.9962, 0.9912, 0.6491], ["Pr", 0.0557, 0.6249, 0.921], ["O", 0.6179, 0.6102, 0.7434], ["Pr", 0.0799, 0.0301, 0.7471], ["O", 0.4897, 0.8214, 0.8487], ["O", 0.669, 0.3083, 0.9535], ["Hf", 0.1578, 0.9914, 0.6756], ["O", 0.3317, 0.7808, 0.7973], ["O", 0.4506, 0.3905, 0.7066], ["O", 0.2086, 0.342, 0.9605], ["Pr", 0.2673, 0.9768, 0.8045], ["Hf", 0.3501, 0.3185, 0.9343], ["Hf", 0.3664, 0.8666, 0.874], ["O", 0.3209, 0.6714, 0.9599], ["O", 0.7954, 0.9161, 0.7119], ["Hf", 0.148, 0.6298, 0.8198], ["O", 0.0288, 0.8161, 0.7017], ["O", 0.6641, 0.6834, 0.8636], ["O", 0.5008, 0.7205, 0.904], ["Pr", 0.4669, 0.1051, 0.7421], ["O", 0.2903, 0.8196, 0.9153], ["O", 0.4686, 0.4379, 0.9011], ["Hf", 0.89, 0.0424, 0.6783], ["O", 0.8304, 0.8718, 0.912], ["O", 0.1434, 0.1015, 0.8082], ["O", 0.8465, 0.7052, 0.9591], ["Pr", 0.4261, 0.5542, 0.8632], ["O", 0.1815, 0.2523, 0.9063], ["Hf", 0.0725, 0.7167, 0.74], ["O", 0.7447, 0.5971, 0.8057], ["O", 0.3126, 0.1903, 0.7564], ["O", 0.2863, 0.1517, 0.6475], ["Pr", 0.669, 0.6768, 0.6905], ["Hf", 0.3036, 0.9956, 0.9363], ["O", 0.462, 0.6721, 0.7023], ["O", 0.4621, 0.9845, 0.9593], ["O", 0.3311, 0.0453, 0.6984], ["Hf", 0.4618, 0.3963, 0.7499], ["O", 0.3953, 0.1653, 0.9092], ["Hf", 0.5409, 0.9017, 0.8086], ["O", 0.8543, 0.6586, 0.6543], ["O", 0.0283, 0.2411, 0.836], ["O", 0.3693, 0.4649, 0.7779], ["O", 0.9162, 0.4978, 0.7062], ["O", 0.9169, 0.7454, 0.7541], ["Pr", 0.7271, 0.3371, 0.8023], ["O", 0.6346, 0.8308, 0.9597], ["O", 0.1649, 0.8299, 0.6507], ["O", 0.8409, 0.1665, 0.8921], ["Pr", 0.7355, 0.0276, 0.7472], ["O", 0.6461, 0.2148, 0.704], ["O", 0.9986, 0.4593, 0.9575], ["Pr", 0.6378, 0.2296, 0.9058], ["O", 0.9882, 0.045, 0.9623], ["O", 0.9386, 0.9406, 0.8501], ["Hf", 0.4732, 0.8178, 0.9375], ["O", 0.3261, 0.6546, 0.651], ["O", 0.7421, 0.0189, 0.8251], ["Hf", 0.9257, 0.3213, 0.8609], ["O", 0.8579, 0.1792, 0.6529], ["O", 0.0334, 0.4353, 0.8945], ["O", 0.333, 0.0028, 0.8541], ["O", 0.5021, 0.4795, 0.959], ["O", 0.1359, 0.8486, 0.9607], ["O", 0.956, 0.4637, 0.8261], ["Pr", 0.3733, 0.6644, 0.7513], ["O", 0.8208, 0.2609, 0.7659], ["O", 0.3367, 0.3267, 0.8399], ["O", 0.4965, 0.0341, 0.6499]]}, "definitions": "The barrier for holes is the channel's valence edge less the insulator's, and that for electrons is the insulator's conduction edge less the channel's. By our own rule, the glass's valence edge passes over one filled level for every 20 anions, which in oxides usually puts it 0.2 to 0.7 eV under the highest, and with nitrogen can put it further. Its conduction edge passes over up to as many empty levels that are spread over fewer than ten atoms.", "run_times": ["r²SCAN and HSE06 on the channel's crystal in our DFT code (4 atoms): 11 s on 16 vCPUs (Intel Xeon).", "melt, quench and vibrations of the glass with PET-MAD, 6 runs (99 atoms): 1,685 to 2,152 s each on 4 vCPUs (AMD EPYC).", "r²SCAN relaxation of the glass in our DFT code, 6 runs (99 atoms): 180 to 931 s each on 16 vCPUs (AMD EPYC, Intel Xeon).", "levels of the glass in our DFT code, once with HSE06 and twice with dielectric-dependent PBE0, 6 runs (99 atoms): 366 to 1,686 s each on 16 vCPUs (AMD EPYC, Intel Xeon).", "melt and quench of the insulator on the channel with PET-MAD, 10 runs (276 atoms): 1,252 to 3,711 s each on 16 vCPUs (AMD EPYC).", "r²SCAN relaxation of the stack in our DFT code, 10 runs (366 atoms): 561 to 1,647 s each on 16 vCPUs (AMD EPYC, Intel Xeon)."]}